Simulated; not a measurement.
{"formula": "ScAg2Al", "space_group": "Fm-3m", "property": "dilute substitutional solute", "of": {"solute": "Sn"}, "method": {"name": "r²SCAN supercell, relaxed in a fixed cell and corrected for its strain", "program": "dft", "known_error": "In pure non-magnetic metals, plain r²SCAN missed 22 measured heats of solution by 0.13 eV on average and up to 0.5, 32 changes of volume by 0.6 Å³ and up to 3.8, with transition metals' the worst, and 18 bindings with a vacancy by 0.07 eV and up to 0.2, and all three heats at saturation were 0.3 to 0.7 eV too high; no compound was checked."}, "notes": ["One atom of Sn took the place of one of Al or Ag or Sc in a supercell of 48 atoms that repeats every 9.3 Å, and the atoms were relaxed in the fixed cell. Each of three unlike sites was calculated.", "Only the kinds of vacancy beside the solute were calculated, and the host's commonest may be another."], "structure": {"cell": {"a": 6.559}, "sites": [["Sc", "4a", 0, 0, 0], ["Ag", "8c", 0.25, 0.25, 0.25], ["Al", "4b", 0.5, 0.5, 0.5]], "relaxed_in": "r²SCAN", "starting_structure": "a measured one from the Crystallography Open Database"}, "values": {"replaces": "Al", "heat_of_solution_from_its_element_eV": -0.44, "chemical_potential_of_the_replaced_atom_for_that_heat_from_its_element_eV": -0.43, "heat_of_solution_at_saturation_eV": 0.16, "change_of_volume_Å3_per_solute_atom": 6.7, "strongest_binding_with_a_neighbouring_vacancy_eV": 0.22, "that_vacancy_is_of": "Ag"}, "ground_state": {"method": "r²SCAN", "program": "dft", "energy_above_hull_meV_per_atom": 0, "magnetic_order": "none"}, "notes_on_the_results": {"notes": ["Its heat of solution on Al is −0.44 eV, counted from grey Sn (space group Fd-3m), so dissolving it gives off heat. That is for the growth of the host that favours the solute most, with a chemical potential, counted from the element at 0 K, of −0.43 eV for Al, in equilibrium with solid ScAg₂ from the Materials Project. The heat would be 0.26 eV on Ag and 1.70 eV on Sc, in the growth that favours each. So those differences needn't be site preferences. The Sn prefers the site of Al to that of Ag by 0.73 eV where the host is grown poorest in Al, the site of Al to that of Ag by 0.70 eV where it is poorest in Ag, and the site of Al to that of Ag by 0.64 eV where it is poorest in Sc. At saturation the heat on Al is 0.16 eV, with chemical potentials, counted from the elements at 0 K, of −0.48 eV for Sn and −0.31 eV for Al, in equilibrium with elemental Ag and solid ScAgSn from the Materials Project. The higher the heat at saturation, the less dissolves. r²SCAN puts grey tin about 0.1 eV too low beside the metal, which raises a heat that is counted from it.", "With the Sn on Al, relaxing moves the nearest atoms: 8 Ag by 0.13 Å outwards; 6 Sc by 0.03 Å inwards on average. The Sn stays on the site, and as nearest neighbours has 8 Ag at 2.97 Å and 6 Sc at 3.25 Å. By the cell's stress and the host's bulk modulus, each atom of Sn would swell the crystal by 6.7 Å³, or 38% of a mean atom's volume. For the fixed cell's strain, 0.01 eV has been taken off its energy there. This state has no moments, and no run started with one on the solute.", "On Ag the Sn would change the volume by +7.0 Å³, and has 4 Sc at 2.90 Å, 4 Al at 2.95 Å and 6 Ag at 3.29 to 3.32 Å. On Sc it would change the volume by +7.5 Å³, and has 8 Ag at 2.89 Å and 6 Al at 3.34 Å.", "Its binding energy with a vacancy of Ag at 2.84 Å is 0.22 eV, so they attract. There the Sn, which is on Al, moves 0.03 Å towards the empty site. With other neighbours it is −0.02 eV for Sc at 3.28 Å. Each is counted from the solute and the vacancy in cells of their own, with every cell corrected for its strain. A lone vacancy takes 0.68 eV on Ag and 0.69 eV on Sc, in the growth for which the heat of solution is given. In the cell that gives the binding of 0.22 eV, one Ag lies 5.4 Å away, about as far as the supercell reaches, yet its bond to one Ag, which is 4.6 Å from the defect, goes from 3.28 to 3.09 Å. So the distortion may be that of the defect and its copies together, and a lone one's may differ.", "No site between the atoms was calculated. Each cell was relaxed again after the Sn, or a lone vacancy's neighbour, had been pushed 0.3 Å off its place, so that no symmetry could hold it. That lowered the cell's energy by 0.25 eV for the lone vacancy of Sc, and the results above are for that form. A lower form may still have been missed. Zero-point motion and the entropy of vibrations are left out."]}, "run_times": {"this_property": ["Choice of a supercell: 2 s on 16 vCPUs (Intel Xeon).", "r²SCAN single point, 2 runs: 54 s (4 atoms, 2,304 k-points) and 62 s (47 atoms, 18 k-points, spin-polarised) on 4 vCPUs.", "r²SCAN single point, 17 runs: from 18 s (4 atoms, 2,304 k-points) to 3.6 min (47 atoms, 192 k-points) on 16 vCPUs, summing to 20 min.", "r²SCAN relaxation in a fixed cell, 22 runs (18 k-points): from 15 s (48 atoms, 3 steps) to 1.8 min (47 atoms, 7 steps) on 16 vCPUs, summing to 14 min.", "Together these used 9.2 vCPU-hours.", "Its runs, timed or not, include those on the perfect crystal, but not any shared ones behind its elements' energies and its competing phases."]}}